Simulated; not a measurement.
{"formula": "FeGeS", "space_group": "P2_1/c", "property": "Seebeck coefficient against doping and temperature", "of": {"carriers": "electrons"}, "method": {"name": "Boltzmann equation at a constant relaxation time, on r²SCAN's bands with spin–orbit coupling", "program": "The DFT code and BoltzTraP2 26.3.1", "known_error": "In our tests on 18 doped crystals with gaps under 1 eV in r²SCAN, it missed 76 measured coefficients by 24 μV/K in the median, and nine in ten by under 100."}, "notes": ["BoltzTraP2 interpolated the bands from 364 k-points that symmetry leaves distinct, and misses further points near the edges by about 1 meV.", "The undoped values hang on the gap, and the coefficient above all on the assumption that electrons and holes have the same relaxation time. At 300 K they hold only for a perfect crystal, since a real one's defects can outnumber so few carriers. At 300 K the coefficient can be tens of μV/K off, since the sums count no state over 18 kT from the Fermi level.", "Each mass is that of one parabolic band with as many electrons and the same conductivity or Seebeck coefficient. Those are of the electrons alone, and count the undoped crystal's own among them.", "The values without an axis are for grains of all orientations side by side. In so low a symmetry the axes are the conductivity's principal ones, which are found anew at each doping and temperature.", "While one sign of carrier conducts, the coefficient depends on how the relaxation time changes with energy, and not on its length. The second set of values has scattering in proportion to the density of states, which in doped crystals missed measurements by more, nearly always falling short, and sometimes had the wrong sign.", "Doping only moves the Fermi level in the static crystal's bands, which is crude at 10²¹ per cm³. Phonon drag and polarons are left out, and whether the crystal can be so doped or so heated isn't calculated."], "caution": "Some of these results are doubtful; see the notes after them.", "values": {"net_doping_per_cm3": [1e+18, 1e+19, 1e+20, 1e+21], "seebeck_coefficient_microvolt_per_K": {"300 K": [-621, -424, -233, -84], "600 K": [-251, -421, -320, -141], "900 K": [-154, -178, -286, -184]}, "seebeck_coefficient_with_scattering_by_density_of_states_microvolt_per_K": {"300 K": [-560, -363, -177, -43], "600 K": [-430, -422, -259, -82], "900 K": [-288, -291, -277, -123]}, "seebeck_coefficient_by_axis_microvolt_per_K": {"best conducting": {"300 K": [-626, -428, -237, -86], "600 K": [-276, -473, -324, -143], "900 K": [-252, -283, -327, -185]}, "second": {"300 K": [-615, -418, -227, -79], "600 K": [-415, -419, -312, -133], "900 K": [-218, -219, -288, -176]}, "third": {"300 K": [-626, -429, -238, -90], "600 K": [43, -307, -330, -154], "900 K": [70, 37, -196, -195]}}, "conductivity_over_relaxation_time_1e18_per_ohm_m_s": {"300 K": [0.018, 0.18, 1.8, 16], "600 K": [0.11, 0.2, 1.6, 14], "900 K": [0.94, 0.97, 1.6, 11]}, "conductivity_over_relaxation_time_by_axis_1e18_per_ohm_m_s": {"best conducting": {"300 K": [0.023, 0.23, 2.3, 22], "600 K": [0.13, 0.26, 2.1, 19], "900 K": [1.1, 1.1, 2.1, 14]}, "second": {"300 K": [0.023, 0.23, 2.2, 19], "600 K": [0.13, 0.23, 1.8, 15], "900 K": [1.0, 1.1, 1.8, 12]}, "third": {"300 K": [0.0085, 0.085, 0.85, 8.2], "600 K": [0.081, 0.11, 0.78, 7.2], "900 K": [0.75, 0.75, 0.96, 5.9]}}, "undoped_seebeck_coefficient_microvolt_per_K": {"300 K": -320, "600 K": -208, "900 K": -152}, "undoped_seebeck_coefficient_with_scattering_by_density_of_states_microvolt_per_K": {"300 K": -782, "600 K": -422, "900 K": -288}, "undoped_seebeck_coefficient_by_axis_microvolt_per_K": {"best conducting": {"300 K": -311, "600 K": -226, "900 K": -247}, "second": {"300 K": -672, "600 K": -404, "900 K": -219}, "third": {"300 K": 182, "600 K": 102, "900 K": 73}}, "undoped_conductivity_over_relaxation_time_1e18_per_ohm_m_s": {"300 K": 0.00025, "600 K": 0.11, "900 K": 0.93}, "undoped_conductivity_over_relaxation_time_by_axis_1e18_per_ohm_m_s": {"best conducting": {"300 K": 0.00031, "600 K": 0.12, "900 K": 1.1}, "second": {"300 K": 0.00026, "600 K": 0.12, "900 K": 1.0}, "third": {"300 K": 0.00018, "600 K": 0.082, "900 K": 0.75}}, "undoped_carriers_of_each_sign_per_cm3": {"300 K": 9200000000000000.0, "600 K": 4.9e+18, "900 K": 5.5e+19}, "fermi_level_above_the_conduction_band_bottom_eV": {"300 K": [-0.12, -0.06, 0.01, 0.12], "600 K": [-0.22, -0.17, -0.06, 0.09], "900 K": [-0.21, -0.2, -0.14, 0.04]}, "conductivity_mass_in_electron_masses": {"300 K": [1.6, 1.6, 1.6, 1.7], "600 K": [1.8, 1.8, 1.8, 2.1], "900 K": [2.3, 2.3, 2.3, 2.6]}, "seebeck_mass_in_electron_masses": {"300 K": [2.7, 2.7, 2.7, 2.9], "600 K": [2.8, 2.8, 2.8, 2.8], "900 K": [2.8, 2.8, 2.8, 2.8]}, "highest_power_factor_over_relaxation_time_1e10_W_per_m_K2_s": {"300 K": 13, "600 K": 28, "900 K": 36}, "doping_at_that_power_factor_per_cm3": {"300 K": 5e+20, "600 K": 7e+20, "900 K": 1e+21}, "seebeck_coefficient_at_that_power_factor_microvolt_per_K": {"300 K": -126, "600 K": -163, "900 K": -184}, "gap_of_these_bands_eV": 0.53}, "structure": {"cell": {"a": 5.644, "b": 5.826, "c": 5.816, "beta": 118.6}, "sites": [["Fe", "4e", 0.2299, 0.0118, 0.4905], ["Ge", "4e", 0.3398, 0.6491, 0.6786], ["S", "4e", 0.1583, 0.1249, 0.8181]], "relaxed_in": "r²SCAN", "starting_structure": "a calculated one from the Alexandria database"}, "ground_state": {"method": "r²SCAN", "program": "dft", "energy_above_hull_meV_per_atom": 185, "magnetic_order": "none"}, "notes_on_the_results": {"notes": ["The undoped crystal's own electrons and holes change the coefficient by 10 μV/K or more up to 10¹⁹ per cm³ at 600 K and up to 10²⁰ at 900 K, and the second set's often at heavier doping and lower temperature too. Those values hang on the gap, and on giving electrons and holes the same relaxation time. r²SCAN usually makes a gap too narrow.", "The bands have a gap of 0.53 eV, against a gap of 0.53 eV without spin–orbit coupling.", "Within 0.3 eV of their bottom, the conduction bands have minima at a point near k = (0.5, 0, −0.26) (2 valleys). Here k is in the reciprocal axes of the conventional cell. Valleys with a barrier of under 15 meV between them count as one.", "The highest power factor is sought among the dopings of 10¹⁷ to 10²¹ per cm³ that give the coefficient the carriers' own sign, and leave the Fermi level within 0.5 eV of the gap. At 900 K it is still rising at one of those limits.", "The remaining notes are on the crystal's structure and ground state.", "At its size, the gap in r²SCAN is typically 20 to 40% too narrow, by our tests, and can be under half the real one."]}, "run_times": {"this_property": ["r²SCAN+SOC single point with band energies, 4 runs (12 atoms, 5×5×5 k-mesh): from 18 s (bands at 28 k-points) to 48 s (bands at 150 k-points) on 16 vCPUs (Intel Xeon), summing to 2.4 min.", "BoltzTraP2, band interpolation and Boltzmann transport (12 atoms, 14 bands, 364 irreducible k-points): 11 s on 4 vCPUs (AMD EPYC).", "BoltzTraP2, band interpolation and search for valleys (12 atoms, 14 bands, 364 irreducible k-points): 6 s on 4 vCPUs (AMD EPYC).", "Together these used 39 vCPU-minutes."]}}